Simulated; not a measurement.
{"formula": "C16H16N6", "space_group": "P2_1/c", "property": "relaxed structure and formation energy", "method": {"name": "r²SCAN+rVV10", "program": "dft", "known_error": "On molecular and organic crystals with hydrogen in our tests, none with a Hubbard U, it put 14 formation energies 0.1 eV per atom below their measured enthalpies, and made volumes 5% too small, on average. Its competing phases and elements may have used any of our builds. Put on one zero, their energies agreed within 0.13 meV per atom in nine of ten, but about one magnetic run in fifty ended in another state."}, "notes": ["The hull is built from a list of measured and predicted phases of these elements, in the same method. Most of those were relaxed by a learned potential and then loosely by DFT, which in a few left the potential's cell as it was.", "The formation energy leaves out zero-point energy, which matters with so much hydrogen.", "The cohesive energy is relative to free atoms, and not to free molecules.", "An organic compound can lie far above the hull and still keep, since its bonds change only over high barriers.", "The groups are judged by their atoms' distances, and leave out bonds to metals.", "A label such as C1 counts that element's sites, in the structure's order.", "The formation energy is relative to graphite, H₂ molecules and N₂ molecules.", "Our list of phases has no other structure of this formula, so none was compared."], "caution": "Some of these results are doubtful; see the notes after them.", "values": {"formation_energy_eV_per_atom": -0.039, "energy_above_hull_meV_per_atom": 168, "cohesive_energy_eV_per_atom": 5.03, "band_gap_eV": 0.88, "gap_is_direct": false, "least_direct_gap_eV": 1.25, "density_g_per_cm3": 1.5, "volume_Å3_per_atom": 8.54, "magnetic_order": "none", "covalent_groups_of_non_metals_per_formula_unit": {"C16H16N6": 1}, "dimensions_of_bonding": 0, "is_polar": false, "nearest_neighbours_Å": {"C–H": 1.08, "C–N": 1.33, "C–C": 1.36}, "neighbours": {"C1 and C4": "1 H at 1.08 Å and 2 C at 1.36 to 1.44 Å (C–C–C 121°)", "C2": "3 C (1 at 1.40 and 2 at 1.41 Å)", "C3 and C5": "1 N at 1.33 to 1.34 Å and 2 C at 1.41 to 1.44 Å", "C6": "3 N (2 at 1.35 and 1 at 1.36 Å)", "C7 and C8": "3 H at 1.08 to 1.10 Å and 1 N at 1.45 Å", "H1, H2, H3, H4, H5, H6, H7 and H8": "1 C at 1.08 to 1.10 Å", "N1 and N2": "2 C at 1.33 to 1.35 Å (116° apart)", "N3": "3 C (1 at 1.36 and 2 at 1.45 Å)"}, "lowest_mixture_of_other_formulas": [{"formula": "NH3", "space_group": "P2_13", "share_of_atoms": 0.526, "formation_energy_eV_per_atom": -0.365, "structure_is_from": "the Materials Project"}, {"formula": "C", "share_of_atoms": 0.408}, {"formula": "C3H6N6", "space_group": "P2_1/c", "share_of_atoms": 0.066, "formation_energy_eV_per_atom": -0.23}], "energy_above_that_mixture_meV_per_atom": 168}, "structure": {"cell": {"a": 10.312, "b": 4.114, "c": 15.417, "beta": 96.97}, "sites": [["C", "4e", 0.0496, 0.0906, 0.3453], ["C", "4e", 0.0499, 0.6007, 0.0194], ["C", "4e", 0.0529, 0.7026, 0.1068], ["C", "4e", 0.1474, 0.6034, 0.8833], ["C", "4e", 0.1514, 0.7064, 0.9726], ["C", "4e", 0.2393, 0.5116, 0.5931], ["C", "4e", 0.3358, 0.2071, 0.7207], ["C", "4e", 0.4442, 0.2153, 0.5864], ["H", "4e", 0.047, 0.1606, 0.2773], ["H", "4e", 0.2234, 0.6885, 0.846], ["H", "4e", 0.2374, 0.1677, 0.737], ["H", "4e", 0.3832, 0.1104, 0.2659], ["H", "4e", 0.4202, 0.2494, 0.5165], ["H", "4e", 0.3903, -0.02, 0.7301], ["H", "4e", 0.4679, -0.0401, 0.5994], ["H", "4e", 0.4691, 0.6376, 0.3916], ["N", "4e", 0.1479, 0.604, 0.644], ["N", "4e", 0.2466, 0.6011, 0.5096], ["N", "4e", 0.3329, 0.197, 0.1302]], "relaxed_in": "r²SCAN+rVV10", "before_relaxation": {"source": "a measured one from the Crystallography Open Database", "space_group": "P2_1/c", "cell": {"a": 10.204, "b": 4.327, "c": 15.549, "beta": 98.65}, "sites": [["C", "4e", 0.0491, 0.0852, 0.3469], ["C", "4e", 0.049, 0.6027, 0.0195], ["C", "4e", 0.0522, 0.7051, 0.1057], ["C", "4e", 0.1433, 0.6131, 0.8844], ["C", "4e", 0.1481, 0.7159, 0.9733], ["C", "4e", 0.2364, 0.5087, 0.5932], ["C", "4e", 0.3368, 0.2181, 0.721], ["C", "4e", 0.4387, 0.2123, 0.5854], ["H", "4e", 0.0492, 0.1473, 0.2883], ["H", "4e", 0.2081, 0.6866, 0.8514], ["H", "4e", 0.2591, 0.0909, 0.7267], ["H", "4e", 0.3369, 0.0978, 0.2577], ["H", "4e", 0.4067, 0.2052, 0.5227], ["H", "4e", 0.4176, 0.0983, 0.7393], ["H", "4e", 0.4689, 0.0062, 0.6057], ["H", "4e", 0.4875, 0.6414, 0.4032], ["N", "4e", 0.1455, 0.6019, 0.6433], ["N", "4e", 0.2422, 0.5913, 0.5095], ["N", "4e", 0.3318, 0.1887, 0.1311]]}}, "measured": ["Measured at 110 K: a = 10.204 Å, b = 4.327 Å, c = 15.549 Å and β = 98.65° (Ziesak et al., Dalton transactions, 2015; COD 7037107). The relaxed volume is 4.3% smaller. In the measured cell, the relaxed fractional coordinates put every atom but H within 0.07 Å of its measured place, and every H within 0.59 Å. A measured place of H is often rough, above all where it was found with X-rays, which hardly see H and put it too near the atom that it is bonded to."], "notes_on_the_results": {"notes": ["DFT reaches this structure both by itself and after a learned potential has taken the relaxation's first steps. No distortion of lower symmetry was looked for, except any that an order of spins or orbitals brings, so the crystal may be unstable against one.", "The strongest bonds, judged by their lengths, form separate C₁₆H₁₆N₆ groups, and the shortest contact between those is H–H at 2.24 Å. Between atoms other than H it is C–N at 3.28 Å.", "No moments survive from a start with parallel spins.", "The band gap is indirect, from the zone-boundary point k = (0.5, 0.5, −0.5) to the zone-boundary point k = (0.5, 0, 0). The least direct gap lies at Γ. Here k is in the reciprocal axes of the conventional cell.", "In our tests on crystals of molecules, so narrow a gap in r²SCAN+rVV10 was typically 25 to 40% narrower than HSE06's, which may itself be too narrow."]}, "run_times": {"relaxation_and_ground_state": ["The learned potential PET-MAD, first guess at the structure, which DFT may not use (76 atoms): 48 s on 4 vCPUs (AMD EPYC).", "r²SCAN+rVV10 single point, 2 runs (76 atoms, 16 k-points, spin-polarised): 9 to 11 s each on 16 vCPUs (AMD EPYC).", "r²SCAN+rVV10 relaxation, 5 runs (76 atoms): from 10 s (30 k-points, 2 steps) to 38 s (16 k-points, 17 steps) on 16 vCPUs, summing to 98 s.", "r²SCAN+rVV10 single point with band energies, 2 runs (76 atoms, 36 k-points): 23 s (bands at 83 k-points) and 32 s (bands at 26 k-points) on 16 vCPUs.", "Together these used 49 vCPU-minutes."]}}